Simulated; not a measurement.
{"formula": "C17H17N3O", "space_group": "P2_1", "property": "spin–orbit splittings at the band edges", "method": {"name": "r²SCAN with spin–orbit coupling", "program": "dft", "known_error": "In our tests on 11 semiconductors with no atom heavier than tellurium, r²SCAN's split-off energies were typically 5% under the measured ones (in Carrier and Wei, arXiv:cond-mat/0403409), while its gaps are usually too narrow, and its spin splittings have had only one test against measurement (Sakano et al., arXiv:1205.3005)."}, "notes": ["The bands, and so the gap, were made self-consistent with spin–orbit coupling, with no atom moved.", "Coordinates of k are in the reciprocal axes of the conventional cell.", "The remaining notes are on the crystal's structure and ground state.", "In a crystal of molecules, the gap in r²SCAN+rVV10 was typically 35 to 45% narrower than by G₀W₀ in our tests."], "values": {"r²SCAN_gap_without_the_coupling_eV": 3.72, "r²SCAN_gap_with_the_coupling_eV": 3.72, "valence_top_at": "zone-boundary point k = (0.5, 0.5, 0)", "conduction_bottom_at": "zone-boundary point k = (0.5, 0.5, −0.5)", "valence_spin_splitting_meV": 0, "conduction_spin_splitting_meV": 0}, "structure": {"cell": {"a": 8.699, "b": 8.017, "c": 9.721, "beta": 97.24}, "sites": [["C", "2a", -0.0026, 0, 0.4013], ["C", "2a", 0.0058, 0.8124, 0.2062], ["C", "2a", 0.0717, 0.9409, 0.2917], ["C", "2a", 0.1071, 0.6518, 0.012], ["C", "2a", 0.1367, 0.2415, 0.776], ["C", "2a", 0.1412, 0.4273, 0.5762], ["C", "2a", 0.1536, 0.8069, 0.7979], ["C", "2a", 0.2069, 0.6921, 0.9005], ["C", "2a", 0.2102, 0.3004, 0.6671], ["C", "2a", 0.2185, 0.4779, 0.4534], ["C", "2a", 0.2413, 0.8419, 0.6919], ["C", "2a", 0.309, 0.4854, 0.1251], ["C", "2a", 0.3476, 0.6099, 0.897], ["C", "2a", 0.3653, 0.2318, 0.6446], ["C", "2a", 0.3835, 0.7633, 0.6892], ["C", "2a", 0.4009, 0.4793, 1.0031], ["C", "2a", 0.4357, 0.6477, 0.7905], ["H", "2a", 0.0142, 0.1396, 0.0327], ["H", "2a", 0.0468, 0.1008, 0.4672], ["H", "2a", 0.0426, 0.8676, 0.8016], ["H", "2a", 0.1561, 0.58, 0.3971], ["H", "2a", 0.1888, 0.1441, 0.8438], ["H", "2a", 0.1985, 0.9292, 0.6114], ["H", "2a", 0.2215, 0.3727, 0.382], ["H", "2a", 0.3384, 0.5172, 0.4832], ["H", "2a", 0.3218, 0.3706, 0.1851], ["H", "2a", 0.3454, 0.5904, 0.1939], ["H", "2a", 0.3622, 0.1746, 0.5419], ["H", "2a", 0.3883, 0.3561, 0.954], ["H", "2a", 0.4034, 0.1372, 0.7219], ["H", "2a", 0.4529, 0.3306, 0.6512], ["H", "2a", 0.4532, 0.7918, 0.6071], ["H", "2a", 0.4538, 0.0861, 0.2122], ["H", "2a", 0.4752, 0.9928, 0.9613], ["O", "2a", 0.1459, 0.4996, 0.0793], ["N", "2a", 0.1097, 0.7871, 0.1142], ["N", "2a", 0.2095, 0.9859, 0.2473], ["N", "2a", 0.2318, 0.8927, 0.1423]], "relaxed_in": "r²SCAN+rVV10", "starting_structure": "a measured one from the Crystallography Open Database"}, "ground_state": {"method": "r²SCAN+rVV10", "program": "dft", "energy_above_hull_meV_per_atom": 202, "magnetic_order": "none"}, "notes_on_the_results": {"notes": ["Without the coupling, neither edge is a threefold level that lies clear of the other bands, so no split-off energy is given.", "Spins at the valence edge: the band's two branches lie within 1 meV of each other. At the zone-boundary point k = (0.5, 0.5, 0) the level is fourfold, or nearly, so no one linear coefficient describes it.", "Spins at the conduction edge: the band's two branches lie within 1 meV of each other. At the zone-boundary point k = (0.5, 0.5, −0.5) the level is fourfold, or nearly, so no one linear coefficient describes it."]}, "run_times": {"this_property": ["r²SCAN single point, 2 runs (76 atoms): 8 s (18 k-points) and 55 s (60 k-points) on 16 vCPUs.", "r²SCAN single point with band energies, 3 runs (76 atoms, 18 k-points): from 12 s (bands at 15 k-points) to 67 s (bands at 46 k-points) on 16 vCPUs, summing to 1.8 min.", "r²SCAN+SOC single point with band energies (76 atoms, 18 k-points, with a search for the band edges over many further k-points): 5.5 min on 16 vCPUs (Intel Xeon).", "Together these used 2.2 vCPU-hours."]}}